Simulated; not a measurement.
{"formula": "Rh6IrPd", "space_group": "C2/m", "property": "relaxed structure and formation energy", "method": {"name": "r²SCAN", "program": "dft", "known_error": "On alloys and other crystals with few anions or none in our tests, it missed measured formation enthalpies by 0.05 eV per atom and volumes by 1.5% on average. Its competing phases and elements may have used any of our builds. Put on one zero, their energies agreed within 0.13 meV per atom in nine of ten, but about one magnetic run in fifty ended in another state."}, "notes": ["A learned potential took the relaxation's first steps, and DFT finished it. No distortion of lower symmetry was looked for, except any that an order of spins or orbitals brings, so the crystal may be unstable against one.", "The values with spin–orbit coupling rest on a further run, with no atom moved. All the others leave it out.", "The hull is built from a list of measured and predicted phases of these elements, in the same method. Most of those were relaxed by a learned potential and then loosely by DFT, which in a few left the potential's cell as it was.", "In our tests the cohesive energies of 22 transition metals missed by 0.4 eV per atom on average, and a compound carries its elements' errors in proportion.", "The states at the Fermi level are averaged over about 0.1 eV.", "A label such as Rh1 counts that element's sites, in the structure's order.", "The formation energy is relative to fcc Rh, fcc Ir and fcc Pd (ferromagnetic in r²SCAN, unlike the real metal; the moments lower that metal by about 10 meV per Pd atom).", "Our list of phases has no other structure of this formula, so none was compared."], "values": {"formation_energy_eV_per_atom": 0.021, "energy_above_hull_meV_per_atom": 32, "cohesive_energy_eV_per_atom": 5.46, "band_gap_eV": 0.0, "states_at_fermi_level_per_eV_per_atom": 1.19, "unenhanced_sommerfeld_coefficient_mJ_per_K2_per_mol_of_atoms": 2.81, "density_g_per_cm3": 13.67, "volume_Å3_per_atom": 13.91, "magnetic_order": "none", "formation_energy_with_spin_orbit_eV_per_atom": 0.015, "band_gap_with_spin_orbit_eV": 0.0, "states_at_fermi_level_with_spin_orbit_per_eV_per_atom": 1.21, "dimensions_of_bonding": 3, "is_polar": false, "nearest_neighbours_Å": {"Rh–Ir": 2.67, "Rh–Rh": 2.67, "Rh–Pd": 2.7}, "neighbours": {"Rh1": "8 Rh at 2.68 to 2.74 Å, 1 Ir at 2.69 Å and 3 Pd (2 at 2.70 and 1 at 2.71 Å) [cuboctahedron]", "Rh2": "8 Rh at 2.67 to 2.71 Å, 3 Ir at 2.69 Å and 1 Pd at 2.72 Å [cuboctahedron]", "Rh3": "8 Rh at 2.67 to 2.74 Å, 2 Ir at 2.67 Å and 2 Pd at 2.73 Å [cuboctahedron]", "Ir": "12 Rh (4 at 2.67 and 8 at 2.69 Å) [cuboctahedron]", "Pd": "12 Rh at 2.70 to 2.73 Å [cuboctahedron]"}, "shortest_distances_of_other_pairs_Å": {"Ir–Ir": 3.81, "Pd–Pd": 3.81, "Ir–Pd": 3.83}, "lowest_mixture_of_other_formulas": [{"formula": "Rh4Ir", "space_group": "I4/m", "share_of_atoms": 0.625, "formation_energy_eV_per_atom": -0.018, "structure_is_from": "Alexandria"}, {"formula": "Rh", "share_of_atoms": 0.25}, {"formula": "Pd", "share_of_atoms": 0.125}], "energy_above_that_mixture_meV_per_atom": 32}, "structure": {"cell": {"a": 8.537, "b": 3.812, "c": 7.65, "beta": 116.59}, "sites": [["Rh", "4i", 0.2496, 0, 0.373], ["Rh", "4i", 0.2506, 0, 0.8775], ["Rh", "4i", 0.498, 0, 0.7552], ["Ir", "2a", 0, 0, 0], ["Pd", "2c", 0, 0, 0.5]], "relaxed_in": "r²SCAN", "before_relaxation": {"source": "a calculated one from the Alexandria database", "space_group": "C2/m", "cell": {"a": 8.623, "b": 3.848, "c": 7.732, "beta": 116.54}, "sites": [["Rh", "4i", 0.2496, 0, 0.3729], ["Rh", "4i", 0.2508, 0, 0.8777], ["Rh", "4i", 0.4983, 0, 0.7555], ["Ir", "2a", 0, 0, 0], ["Pd", "2c", 0, 0, 0.5]]}}, "notes_on_the_results": {"notes": ["No lower state came from starting with parallel or opposed spins."]}, "run_times": {"relaxation_and_ground_state": ["The learned potential PET-MAD, first guess at the structure, which DFT may not use (8 atoms): 11 s on 4 vCPUs (AMD EPYC).", "r²SCAN single point, 19 runs (8 atoms): from 17 s (288 k-points, light settings) to 61 s (288 k-points, spin-polarised, light settings) on 4 vCPUs (Intel Xeon), summing to 12 min.", "r²SCAN single point (8 atoms, 882 k-points): 20 s on 16 vCPUs (Intel Xeon).", "r²SCAN relaxation (8 atoms, 400 k-points, 5 steps): 15 s on 16 vCPUs (Intel Xeon).", "r²SCAN single point with band energies (8 atoms, 400 k-points, bands at 546 k-points): 25 s on 16 vCPUs (Intel Xeon).", "r²SCAN single point with density of states (8 atoms, 192 k-points, 1,536-point k-mesh for the density of states): 21 s on 16 vCPUs (Intel Xeon).", "r²SCAN+SOC single point with density of states (8 atoms, 192 k-points, 1,536-point k-mesh for the density of states): 60 s on 16 vCPUs (Intel Xeon).", "Together these used 87 vCPU-minutes."]}}